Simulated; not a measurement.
{"formula": "CaAgCu2F8", "space_group": "I-4", "property": "Bader charges", "method": {"name": "r²SCAN+U (U = 3 eV on Cu), with Bader's analysis of the density", "program": "our DFT code", "known_error": "In our tests on over 100 crystals, our DFT code's and VASP's mean charges of an element differed by 0.01 e in the median, and by about 0.3 e at most, in perchlorates, where our DFT code's match a calculation with all the electrons."}, "notes": ["Sites are numbered by element in the order of the structure's list, and are given only where an element's atoms differ by 0.05 e or more.", "A Bader charge is not an oxidation state: in a salt it's usually smaller, and in an alloy it also counts how the atoms share the space.", "Our own script averages the atoms' charges, and gives any maximum of the density on a bond between two like atoms of a non-metal or metalloid to those atoms.", "The remaining notes are on the crystal's structure and ground state.", "r²SCAN+U can choose the wrong magnetic order, or give one to a crystal that really has none.", "Where Cu is beyond divalent, the gap and the moments can be false: r²SCAN with a U gave both to LaCuO₃, whose films are paramagnetic metals (Wang et al., arXiv:2504.07369, 2025)."], "caution": "The crystal's structure or ground state is in some doubt; see the notes after the results.", "structure": {"cell": {"a": 5.388, "c": 10.565}, "sites": [["Ag", "2a", 0, 0, 0], ["Ca", "2c", 0, 0.5, 0.25], ["Cu", "2b", 0, 0, 0.5], ["Cu", "2d", 0, 0.5, 0.75], ["F", "8g", 0.1612, 0.297, 0.4502], ["F", "8g", 0.163, 0.7894, 0.8032]], "relaxed_in": "r²SCAN+U (U = 3 eV on Cu)", "starting_structure": "a calculated one from the Alexandria database"}, "values": {"mean_charges_e": {"Ag": 1.33, "Ca": 1.7, "Cu": 1.42, "F": -0.73}, "charges_of_unlike_sites_e": {"F1": -0.7, "F2": -0.76}, "mean_basin_volumes_Å3": {"Ag": 14.0, "Ca": 11.2, "Cu": 11.2, "F": 13.2}}, "ground_state": {"method": "r²SCAN+U", "program": "our DFT code", "energy_above_hull_meV_per_atom": 109, "magnetic_order": "ferrimagnetic", "kind_of_order_is_decided_in_this_method": false}, "notes_on_the_results": {"notes": ["The remaining notes are on the crystal's structure and ground state.", "The magnetic order is undecided, since the lowest states are too close to rank with confidence.", "The crystal has moments on Ag, which has no U, and in our tests on such compounds the gap in r²SCAN+U was typically a third of HSE06's."]}, "run_times": {"this_property": ["Our DFT code, r²SCAN+U single point with Bader charges (12 atoms, 256 k-points, spin-polarised): 67 s on 4 vCPUs (AMD EPYC)."]}}